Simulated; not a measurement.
{"step": "CCC* → C2* + C*", "face": "NiSi₂(111)", "about": "Part of a survey of atoms and small clusters of C, B, Si and P, some with N or O, which a precursor or co-reactant might leave in the thermal atomic layer deposition of NiSi2 on itself. The slab was cut from the crystal at rev-vdW-DF2's lattice (a = 5.437 Å), and is 10.9 Å thick, with its lowest 50% of atoms held and Si outermost. In rev-vdW-DF2 it had the lowest surface energy of 18 endings of 9 low-index faces that aren't polar, each in its smallest cell, at chemical potentials midway between those of the film's equilibria with its two neighbouring solids. In rev-vdW-DF2's tests of this slab with Cl, CO and an adatom, a finer k-mesh than the energies' moved an energy of adsorption by up to 0.02 eV (2.5%), a wider cell (where the site was the same) by 0.009 eV (1.1%), and more held layers by 0.01 eV (1.2%), where the percentages are of those energies' mean size.", "method": "Plane-wave PAW DFT in our DFT code. rev-vdW-DF2 made the structures and vibrations, from starts that learned potentials proposed, and r²SCAN+rVV10, optB88-vdW and RPBE are single points on those structures. optB88-vdW is close kin to rev-vdW-DF2, so their agreement shows little, and RPBE has no dispersion, so it binds large fragments too weakly. A star marks what is adsorbed. Each fragment is alone in its cell on a clean face, where a film that grows is crowded and rough. Energies are electronic, with no zero-point energy unless they say so. The slab is Ni36Si72, with its lowest 54 atoms held, in a cell of 1.15 nm² by 25 Å, with a dipole correction. Its k-mesh is 2×2 shifted for structures and 3×3 shifted for energies, which are extrapolated from a Gaussian smearing of 0.2 eV. Each energy had a search for lower electronic states. rev-vdW-DF2's also tested for a magnet, and the other methods have spin only where it found one. Wavenumbers are with the slab held still, so by the reduced mass the stretch of a bond to one of its atoms is too low, by up to about half where that atom is much the lighter. Reactants and products are each at their lowest found, and apart, from runs that aren't among those timed here. Atoms count as bonded within 1.22 times the sum of their covalent radii plus 0.1 Å, and hollows of different stacking aren't told apart.", "search": "The learned potential PET-MAD began 18 scans and 40 guesses with the bonds half made, and refined the lowest, which it also tried at 24 other places. Another learned potential climbed from 32 copies of the lowest tops. DFT tried 2 of the lowest paths, and a lower one may exist. Moves between sites and conformers are taken to be faster than the step. One calculator jumped between all these structures, which is the likely cause of any warning on its trajectory's energy.", "known_errors": ["Against 15 barriers of small molecules on Ru, Rh, Ir and NiAl, derived from measurements (three are those of functionals that match molecular beams, one of them RPBE), the mean absolute error was 0.41 eV (46% of the mean size) in rev-vdW-DF2, 0.50 (55%) in r²SCAN+rVV10, 0.35 (39%) in optB88-vdW and 0.16 (18%) in RPBE. On average rev-vdW-DF2 put the 7 from the gas 0.56 eV (77%) too low, the 5 splittings on the surface 0.29 eV (31%) too low and the 3 recombinations 0.28 eV (22%) too high. In rev-vdW-DF2, 29 differences between them of over 0.2 eV (0.87 on average) were 58% off, and 86% had the right sign. So rev-vdW-DF2 missed our pass mark (0.2 eV and 25%, with differences under 50% off and 85% right in sign). RPBE met it. Trends between faces are barely tested. No measured case had a halogen, a precursor or a large ligand, or was on Mo or a silicide.", "No measured case had B, Si, P, a bare cluster or a C–C scission, and the error in an energy of formation grows with each atom.", "A random 162 steps were searched again on PET-MAD alone, about three times as hard and from another seed. In rev-vdW-DF2 its top was over 0.1 eV lower (about 14% of a typical barrier) in 24, and that much higher in 11. Only 10 of the lower ones were converged saddles that lead to the products, and those were at most 0.5 eV lower.", "As a test of the program alone, VASP made r²SCAN+rVV10 single points on the same structures for 1099 steps of smaller fragments without spin. Its barriers differed from our DFT code's by a mean 0.004 eV (0.6% of their mean size), and by at most 0.03."], "outcome": "The top is a saddle that was converged on DFT's forces, with a negative curvature along its mode. DFT relaxations from its two sides gave the structures before and after it. Those could stop at 0.05 eV/Å, so either may be a shelf and no true minimum.", "top_above_the_reactants_eV": {"rev-vdW-DF2": 1.62, "r²SCAN+rVV10": 1.79, "optB88-vdW": 1.68, "RPBE": 1.92, "range": "0.30 eV, 17% of their mean size (0.17 eV without RPBE)"}, "reaction_energy_eV": {"rev-vdW-DF2": 0.93, "r²SCAN+rVV10": 1.18, "optB88-vdW": 0.85, "RPBE": 0.92, "range": "0.33 eV, 34% of their mean size (0.33 eV without RPBE)", "signs": "agree"}, "rates": {"about": "By transition-state theory, at kT/h over the highest in free energy of the top and the two sides, with no tunnelling, diffusion or count of equivalent paths. Where two fragments meet, a constant is per site, and is to be multiplied by both coverages. The adsorbate's atoms vibrate harmonically on a rigid slab, with imaginary modes and those under 50 cm⁻¹ raised to that, which understates the entropy of what is loosely bound.", "°C": [200, 300, 400], "forward": {"rev-vdW-DF2_zero_point_change_to_the_top_eV": -0.06, "rev-vdW-DF2_prefactor_over_the_top_at_300_°C_per_s": "4.9e+12", "log10_rate_constant_per_s": {"rev-vdW-DF2": [-4.0, -1.1, 1.0], "r²SCAN+rVV10": [-5.8, -2.5, -0.2], "optB88-vdW": [-4.6, -1.5, 0.6], "RPBE": [-7.1, -3.6, -1.2], "range": [3.1, 2.5, 2.2], "range_without_RPBE": [1.8, 1.4, 1.2]}}, "backward": {"rev-vdW-DF2_zero_point_change_to_the_top_eV": -0.02, "rev-vdW-DF2_prefactor_over_the_top_at_300_°C_per_s": "4.5e+12", "log10_rate_constant_per_s": {"rev-vdW-DF2": [5.5, 6.8, 7.7], "r²SCAN+rVV10": [6.4, 7.5, 8.3], "optB88-vdW": [4.0, 5.5, 6.6], "RPBE": [2.3, 4.1, 5.4], "range": [4.1, 3.4, 2.9], "range_without_RPBE": [2.4, 2.0, 1.7]}}}, "in_rev-vdW-DF2": {"apart": {"CCC*": "C to 1 Si (×2); C to 1 Ni and 2 Si", "C*": "C to 1 Ni and 3 Si", "C2*": "C to 1 Ni and 1 Si (×2)"}, "along_the_path": {"before": {"eV_against_the_top_on_the_structures_mesh": -1.0, "parting_C1–C2_Å": 1.51, "bonded": "C to 2 Ni and 2 Si; C to 1 Ni and 2 Si (×2)"}, "top": {"eV_against_the_top_on_the_structures_mesh": 0.0, "parting_C1–C2_Å": 2.46, "bonded": "C to 2 Ni and 2 Si; C to 1 Ni and 1 Si; C to 1 Ni and 2 Si"}, "after": {"eV_against_the_top_on_the_structures_mesh": -0.21, "parting_C1–C2_Å": 3.12, "bonded": "C to 2 Ni and 3 Si; C to 1 Ni and 1 Si; C to 1 Ni and 2 Si"}}, "at_the_top": {"bonds_to_the_slab_Å": {"C1–Si(s)": [1.81, 1.88], "C1–Ni(s)": [1.93, 2.16], "C2–Si(s)": [1.83], "C2–Ni(s)": [2.09], "C3–Si(s)": [1.94, 1.98], "C3–Ni(s)": [2.09]}, "own_bonds_Å": {"C2–C3": 1.36}, "bader_charge_e": -3.73, "bader_charges_e": {"C1": -1.69, "C2": -0.88, "C3": -1.17}, "work_function_eV": {"clean": 4.74, "with_it": 4.73}, "d_band_centre_of_the_bonded_atoms_when_clean_eV": -2.67, "largest_move_of_a_slab_atom_Å": 0.98, "wavenumbers_cm-1": "200i 247 382 416 466 515 551 838 1324", "structure_Å": "C1 0.00 0.00 -0.12; C2 0.29 -2.13 1.07; C3 1.62 -1.87 1.09; Si(s) -1.11 -0.76 -1.43; Ni(s) -1.05 1.50 -0.72; Ni(s) 0.95 -1.78 -0.89; Si(s) 1.65 0.05 0.64; Si(s) -1.03 -2.98 0.12; Si(s) 2.91 -2.92 0.11"}}, "notes_on_the_results": {"doubts": ["The top moves an atom of the slab by 0.98 Å, so it doesn't simply lie on the face as that was cut."]}, "run_times": ["a search for a fragment's poses with the learned potential PET-MAD (111 atoms): 776 s on 16 vCPUs (Intel Xeon).", "a search for a step's saddles with the learned potential PET-MAD (111 atoms): 1,595 s on 16 vCPUs (Intel Xeon).", "rev-vdW-DF2 search for a saddle and its ends in our DFT code, with the learned potential PET-MAD choosing the steps (111 atoms): 1,471 s on 16 vCPUs (Intel Xeon).", "rev-vdW-DF2 relaxation of a slab in our DFT code (108 atoms): 33 s on 16 vCPUs (AMD EPYC).", "rev-vdW-DF2 single point on a slab in our DFT code, with a search for lower electronic states, 3 runs (108 to 111 atoms): 17 to 1,115 s each on 16 vCPUs (AMD EPYC, Intel Xeon).", "r²SCAN+rVV10 single point on a slab in our DFT code, with a search for lower electronic states, 2 runs (108 to 111 atoms): 141 to 327 s each on 16 vCPUs (AMD EPYC, Intel Xeon).", "optB88-vdW single point on a slab in our DFT code, with a search for lower electronic states, 2 runs (108 to 111 atoms): 29 to 93 s each on 16 vCPUs (AMD EPYC, Intel Xeon).", "RPBE single point on a slab in our DFT code, with a search for lower electronic states, 2 runs (108 to 111 atoms): 36 to 114 s each on 16 vCPUs (AMD EPYC, Intel Xeon).", "searches for saddles and their ends with a learned potential, and not DFT (111 atoms): 17 s on one shared H100.", "rev-vdW-DF2 force constants of an adsorbate by finite differences in our DFT code (111 atoms): 254 s on 16 vCPUs (AMD EPYC)."]}